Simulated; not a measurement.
{"material": "amorphous Si₂N₂O", "defect": "interstitial Cl", "method": "These results are calculated by density functional theory, in the hybrid HSE06 unless a key names another functional. The film is modelled by 6 periodic cells, with no surface, which were chosen from 32 for a low energy, a wide gap and few dangling bonds. First the learned potential PET-MAD-S 1.6 quenched 1 from the melt at about 60 K/ps, with springs to keep hot anions from pairing; learned NEP potentials quenched 5 from the melt at about 4 K/ps and a chosen density, with springs against gas molecules, and the learned PET-MAD-S 1.6 annealed those. r²SCAN then aged each by keeping whichever of over 100 local disturbances lowered it, and r²SCAN+rVV10 relaxed it to zero stress. Plain r²SCAN then relaxed its atoms once more. Each site is a random hollow of a cell. The film only relaxes about the defect, and isn't melted or annealed with it, so an impurity that was there during growth may be bonded otherwise. The search can move the defect by a bond or more, and to another place at each charge. Our plane-wave PAW DFT code relaxed each charge at fixed volume and spin, first in r²SCAN (500 eV) from distorted starts and from the neighbouring charges' structures, and then in HSE06 (450 eV) from the best of those, at the k-point (¼, ¼, ¼), with Γ too for the band edges. Spin–orbit coupling and zero-point motion are left out. Charged cells have Kumagai and Oba's correction, and vertical levels that of Gake et al., both in our own code, with the film's dielectric constants from perturbation theory in r²SCAN, at Γ in one to three of its cells.", "known_error": "In our tests, mostly on vacancies, H and main-group guests in oxides and nitrides, a site's thermodynamic level in HSE06 moved by 0.05 eV in VASP at the same structures (root mean square), by 0.2 in a cell four times as large, and by 0.2 with 60% more starts, which moved a mean of six sites by 0.1. Most hardly moved, and a few by 1 eV or more. Those starts moved HSE06's vertical levels by 0.4 eV, and formation energies in both HSE06 and r²SCAN by 0.2, apart from two sites in Si₃N₄. Where we compared them, HSE06's gaps of such cells lay from about 1.5 eV under measured ones (SiO₂ and AlN) to about 1 over (Nb₂O₅), so whether a level near an edge is in a real film's gap isn't settled.", "check_against_measurements": "We found no measured level of an identified defect in an amorphous nitride. In HSE06, eleven vertical levels in amorphous oxides were 0.9 eV from measured absorption, photoemission and detrapping energies (root mean square), which misses our bar of 0.6, though an absorption also has the attraction that these leave out. The error in a change was 1.2 eV, against 2.1 for predicting none. HSE06's thermodynamic levels in two silicate glasses failed against redox potentials in melts: under 80% of pairs were in order, and changes were worse than predicting none. A melt compensates each charge and these cells don't, and the errors follow the defect's charge, by about 1 eV for each unit.", "definitions": "A level is the Fermi level at which two relaxed charges are equal in energy, whatever barrier lies between them. A vertical level keeps the atoms of its first charge, and has no attraction between electron and hole. Each method's edges are its own highest filled and lowest empty levels of the same cell with nothing added. They can be tail states, and they and the film's own traps can lie on the miscoordinated atoms that a fast quench leaves. U is the level at which a charge gains an electron less that at which it loses one. It is given only at sites where every carrier is on or beside the defect, so its mean needn't be the difference of the mean levels. A carrier counts as spread if under about half of it lies in a sphere of 15 atoms' volume. So small a cell can't hold a shallow, hydrogen-like state. A state with no unpaired electron is spin-restricted. Each method has its own state of each charge, which is the lowest that it found, except that one with a spread carrier has to be 0.7 eV lower to count, and one with a carrier trapped elsewhere 0.5 eV. Charges that weren't tried can be lower, as the film itself can trap further carriers. A bond is any contact within 0.45 Å of the covalent radii's sum that no third atom bridges at over 80°. Formation energies have the Fermi level at the method's own valence edge, and exchange atoms with Cl₂ molecules. They leave out what the glass itself gained, where undoing the defect shows a gain. An atom's spin or share is that in its Voronoi cell.", "charges_tried": ["+1", "0", "−1"], "site": "6 of 6", "place_angstrom": [4.79, 3.87, 1.26], "the_host_cells_atoms_by_number_of_bonds_in_r2scan": {"N": {"3": 44}, "O": {"2": 20, "3": 2}, "Si": {"4": 42, "5": 2}}, "structure_before_relaxing_made_from_the_r2scan_host": {"lattice_angstrom": [[10.602, 0.083, -0.054], [0.084, 11.062, -0.032], [-0.054, -0.032, 10.816]], "positions_angstrom": {"N1": [1.18, 4.73, 6.43], "N2": [1.58, 5.72, 3.87], "N3": [7.95, 3.45, 2.6], "N4": [6.39, 2.63, 0.89], "N5": [0.71, 10.54, 4.69], "N6": [7.68, 6.04, 6.36], "N7": [5.09, 1.87, 3.32], "N8": [0.5, 0.35, 10.41], "N9": [1.75, 10.67, 7.6], "N10": [3.73, 3.99, 5.15], "N11": [10.57, 3.55, 3.62], "N12": [10.17, 7.51, 6.52], "N13": [0.47, 1.92, 6.33], "N14": [1.13, 6.64, 10.46], "N15": [5.77, 1.3, 9.47], "N16": [9.42, 2.08, 1.14], "N17": [5.32, 9.5, 9.59], "N18": [10.58, 5.58, 1.64], "N19": [3.13, 9.51, 5.32], "N20": [6.38, 7.42, 2.72], "N21": [7.07, 0.59, 7.64], "N22": [2.62, 10.17, 10.61], "N23": [6.09, 7.38, 8.45], "N24": [8.04, 8.15, 4.47], "N25": [5.72, 9.97, 3.44], "N26": [0.22, 8.9, 9.09], "N27": [7.38, 8.5, 0.16], "N28": [8.34, 10.9, 10.56], "N29": [8.08, 9.09, 7.98], "N30": [3.73, 8.57, 7.42], "N31": [8.54, 4.3, 10.58], "N32": [3.04, 10.73, 2.77], "N33": [9.77, 10.49, 6.89], "N34": [2.86, 6.34, 1.61], "N35": [1.71, 4.02, 0.22], "N36": [4.87, 0.29, 1.04], "N37": [4.46, 8.61, 1.33], "N38": [9.27, 6.07, 4.09], "N39": [8.59, 10.11, 2.65], "N40": [3.58, 7.42, 9.87], "N41": [3.68, 2.65, 10.72], "N42": [8.71, 1.93, 9.42], "N43": [9.44, 1.37, 3.97], "N44": [8.12, 6.32, 1.61], "O45": [0.46, 10.69, 2.09], "O46": [4.87, 2.58, 7.28], "O47": [5.35, 7.4, 5.78], "O48": [2.03, 2.79, 8.4], "O49": [5.41, 4.29, 3.02], "O50": [7.57, 10.56, 5.29], "O51": [3.0, 5.02, 9.05], "O52": [4.33, 0.14, 7.2], "O53": [5.16, 5.25, 7.16], "O54": [7.67, 3.92, 7.96], "O55": [6.46, 3.69, 5.6], "O56": [5.51, 6.3, 0.45], "O57": [1.63, 7.01, 8.02], "O58": [2.65, 6.65, 5.86], "O59": [9.03, 3.58, 5.77], "O60": [1.61, 8.43, 3.27], "O61": [1.81, 1.58, 1.53], "O62": [2.93, 3.52, 2.62], "O63": [3.9, 7.56, 3.81], "O64": [10.26, 3.92, 8.35], "O65": [10.0, 8.79, 0.72], "O66": [9.3, 6.73, 10.06], "Si67": [0.99, 6.46, 6.71], "Si68": [0.83, 3.27, 7.41], "Si69": [1.46, 5.56, 0.87], "Si70": [4.6, 0.22, 2.77], "Si71": [0.49, 0.11, 6.39], "Si72": [4.19, 3.35, 3.59], "Si73": [10.58, 5.25, 3.33], "Si74": [7.97, 6.9, 3.22], "Si75": [5.02, 3.87, 6.34], "Si76": [5.09, 8.48, 2.91], "Si77": [1.33, 10.3, 9.33], "Si78": [4.08, 7.1, 0.64], "Si79": [2.56, 2.9, 1.18], "Si80": [10.09, 2.6, 5.0], "Si81": [8.82, 3.58, 9.04], "Si82": [7.42, 0.81, 9.34], "Si83": [8.55, 9.61, 0.88], "Si84": [2.66, 3.58, 9.68], "Si85": [7.76, 4.31, 6.38], "Si86": [2.15, 9.88, 3.95], "Si87": [10.47, 7.86, 10.28], "Si88": [4.6, 8.18, 8.77], "Si89": [8.03, 3.11, 0.84], "Si90": [3.24, 10.12, 6.94], "Si91": [9.8, 8.94, 7.67], "Si92": [5.43, 1.14, 7.81], "Si93": [4.38, 9.95, 0.17], "Si94": [2.38, 5.04, 5.22], "Si95": [8.05, 10.49, 6.83], "Si96": [1.72, 11.09, 1.07], "Si97": [9.41, 2.57, 2.75], "Si98": [3.81, 7.97, 5.78], "Si99": [6.9, 8.67, 9.28], "Si100": [6.31, 2.99, 2.57], "Si101": [2.34, 6.48, 9.31], "Si102": [8.84, 7.02, 5.48], "Si103": [10.1, 10.91, 3.35], "Si104": [6.14, 6.57, 6.96], "Si105": [2.43, 7.05, 3.11], "Si106": [5.16, 1.74, 0.12], "Si107": [7.42, 9.69, 3.92], "Si108": [9.22, 5.72, 0.52], "Si109": [6.75, 7.16, 1.07], "Si110": [9.57, 1.02, 10.62], "Cl111": [4.79, 3.87, 1.26]}}, "gap_in_hse06_ev": 4.62, "gap_in_r2scan_ev": 3.67, "levels": [{"charges": "+1/0", "above_valence_edge_in_hse06_ev": 0.61, "below_conduction_edge_in_hse06_ev": 4.01, "above_valence_edge_in_r2scan_ev": -0.27}, {"charges": "0/−1", "above_valence_edge_in_hse06_ev": 1.05, "below_conduction_edge_in_hse06_ev": 3.57, "above_valence_edge_in_r2scan_ev": 0.5}], "vertical_levels": [{"from_charge": "+1", "to_charge": "0", "above_valence_edge_in_hse06_ev": 4.44, "below_conduction_edge_in_hse06_ev": 0.18}, {"from_charge": "0", "to_charge": "−1", "above_valence_edge_in_hse06_ev": 2.41, "below_conduction_edge_in_hse06_ev": 2.21}], "u_by_charge_in_hse06_ev": {"0": 0.44}, "states_in_hse06": [{"charge": "+1", "unpaired_electrons": 0, "carriers": "on or beside the defect", "lowest_of_the_charges_tried_at_fermi_levels": "below 0.61 eV", "formation_energy_in_hse06_ev": 1.21, "formation_energy_in_r2scan_ev": 1.68, "correction_included_in_hse06_ev": 0.46, "bonds_of_the_added_Cl": "N at 1.78 Å", "new_bonds_between_anions": ["N41–Cl111 at 1.78 Å"], "other_minima": [{"uncorrected_energy_over_this_in_hse06_ev": -0.19, "unpaired_electrons": 2, "carriers": "some trapped elsewhere in the film"}], "unpaired_electrons_tried_in_either_method": [0, 2], "starts": {"HSE06": 3, "r²SCAN": 24}, "largest_force_ev_per_angstrom": 0.019, "relaxed_positions_of_atoms_that_moved_over_0.15_angstrom": {"N4": [6.49, 2.44, 0.96], "N41": [3.86, 2.82, 10.7], "O51": [2.74, 5.02, 8.85], "O56": [5.56, 6.45, 0.4], "O61": [2.08, 1.54, 1.28], "Si84": [2.53, 3.63, 9.6], "Si106": [5.27, 1.61, 0.15], "Cl111": [4.83, 4.38, -0.09]}}, {"charge": "0", "unpaired_electrons": 1, "carriers": "on or beside the defect", "lowest_of_the_charges_tried_at_fermi_levels": "above 0.61 eV and below 1.05 eV", "formation_energy_in_hse06_ev": 1.82, "formation_energy_in_r2scan_ev": 1.41, "bonds_of_the_added_Cl": "Si at 2.11 Å", "atoms_with_most_spin": [{"atom": "N41", "spin": 0.62, "from_the_added_atom_angstrom": 2.4, "bonds": "Si at 1.74, Si at 1.74, Si at 1.98 Å"}, {"atom": "Cl111", "spin": 0.27}], "other_minima": [{"uncorrected_energy_over_this_in_hse06_ev": -0.23, "unpaired_electrons": 1, "carriers": "some trapped elsewhere in the film"}], "unpaired_electrons_tried_in_either_method": [1], "starts": {"HSE06": 2, "r²SCAN": 16}, "largest_force_ev_per_angstrom": 0.026, "relaxed_positions_of_atoms_that_moved_over_0.15_angstrom": {"N35": [1.93, 4.11, 0.19], "N41": [3.61, 2.38, 10.78], "O51": [2.46, 5.1, 8.76], "O57": [1.57, 7.25, 7.97], "Si84": [2.79, 3.7, 9.56], "Si101": [2.2, 6.59, 9.26], "Cl111": [4.89, 4.22, -1.12]}}, {"charge": "−1", "unpaired_electrons": 0, "lowest_of_the_charges_tried_at_fermi_levels": "above 1.05 eV", "formation_energy_in_hse06_ev": 2.87, "formation_energy_in_r2scan_ev": 1.91, "correction_included_in_hse06_ev": 0.09, "bonds_of_the_added_Cl": "Si at 2.11 Å", "unpaired_electrons_tried_in_either_method": [0], "starts": {"HSE06": 1, "r²SCAN": 14}, "largest_force_ev_per_angstrom": 0.018, "relaxed_positions_of_atoms_that_moved_over_0.15_angstrom": {"N35": [1.92, 4.09, 0.19], "N41": [3.52, 2.31, 10.76], "O46": [4.95, 2.52, 7.12], "O48": [2.19, 2.75, 8.38], "O51": [2.47, 5.06, 8.8], "O53": [5.16, 5.3, 6.96], "O57": [1.58, 7.22, 7.99], "O61": [1.57, 1.62, 1.59], "Si84": [2.93, 3.64, 9.63], "Cl111": [4.98, 4.32, -1.29]}}]}